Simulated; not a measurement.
{"material": "amorphous Si₆₇H₃₃ at 2.182 g/cm³", "family": "covalent amorphous films", "design": {"base": "Si", "second": "H", "second_percent": 33, "third": null, "third_percent": 0, "fourth": null, "fourth_percent": 0, "packing": 101}, "nominal_atomic_percent": {"H": 33.0, "Si": 67.0}, "method": "One cell of this glass, which learned potentials quenched from the melt and DFT then relaxed. One cell's values scatter about the glass's. Springs hindered gas molecules from forming while it was hot, and where there is Si they also hinder any O from bonding to C or H. The density is an input. So fast a quench leaves far more dangling bonds than a real film has, and the composition may really crystallise or unmix. VASP then calculated the cells in r²SCAN+rVV10 at one k-point, without spin. A cell counts as relaxed if no force is over 0.15 eV/Å. A learned potential proposes how the ions follow a strain or a field, and directions in which it slides are pinned. That can leave one cell's modulus a fifth too high. The moduli are Voigt's averages, an upper bound. Neighbours are counted within 0.4 Å of the sum of their covalent radii but not across four-membered rings, and their means are over the atoms other than hydrogen. The mean bond length averages each kind of bond's median, and leaves out bonds to hydrogen. The formation energy is from the elements' crystals and molecules, whose runs had their own cutoff and k-meshes, with no correction. The electrons' responses are plain r²SCAN's. The spectrum is of independent electrons on a finer mesh, with the empty bands raised by HSE06's shift. The index is at 633 nm, from ε∞ in a finite field, with that spectrum's dispersion. A defect's absorption can pull a cell's index below √ε∞.", "check_against_measurements": {"summary": "Against measurements on deposited films, at their measured densities, this method's mean error, and its root-mean-square error in a change, were: Young's modulus 15% high and 31% (9 cases, and 4 with no value); index 31% high and 76% (10 cases, and 7 with no value); dielectric constant κ 4% low and 23% (13 cases, and 1 with no value). Over amorphous materials of all sorts, they were 1% high and 2% for 50 bond lengths, and 1% high and 13% for 53 coordination numbers. The index did no better than predicting no change. No formation energy or thermal conductivity was compared.", "properties": {"Young's modulus": {"bar": "missed, with an error in a change of 31%, against a bar of 22% and 143% for predicting no change", "least_change_taken_as_resolved": "37%"}, "dielectric constant κ": {"bar": "missed, with an error in a change of 23%, against a bar of 15% and 40% for predicting no change", "least_change_taken_as_resolved": "27%"}, "mean bond length": {"bar": "missed, with an error in a change of 2.7% among films, against a bar of 2% and 22% for predicting no change", "least_change_taken_as_resolved": "4%"}, "mean coordination number": {"bar": "missed, with an error in a change of 13% (15% among films), against a bar of 10% and 69% for predicting no change", "least_change_taken_as_resolved": "17%"}}, "failed": {"refractive index": "an error in a change of 76%, against a bar of 3.5% and 18% for predicting no change"}}, "atoms_in_the_cell": {"H": 42, "Si": 86}, "density_g_per_cm3": 2.182, "youngs_modulus_gpa": 92.603, "mean_coordination": 4.023, "mean_bond_length_angstrom": 2.331, "formation_energy_ev_per_atom": 0.226, "pressure_gpa": 4.049, "bulk_modulus_gpa": 67.05, "shear_modulus_gpa": 36.463, "hse06_gap_between_levels_at_gamma_ev": 0.647, "failures": ["It gave no response to a field. Its ε∞ was very uneven or far too large, as a level in the gap can make it, and is left out."], "structure_from_the_learned_potential": {"cubic_cell_side_angstrom": 12.321, "positions_angstrom": {"H": [[4.107, 0.469, 7.364], [7.812, 11.319, 5.465], [8.654, 2.67, 0.381], [8.026, 10.81, 3.173], [6.242, 11.74, 1.995], [8.244, 9.015, 4.993], [6.741, 2.466, 11.525], [4.188, 10.743, 1.218], [4.842, 7.769, 11.406], [9.71, 4.332, 0.84], [4.995, 0.91, 9.623], [5.473, 11.031, 6.161], [5.491, 7.673, 9.804], [5.141, 2.577, 0.888], [5.812, 5.492, 8.848], [7.186, 4.592, 7.324], [4.499, 2.545, 10.865], [8.834, 11.642, 10.157], [7.63, 1.869, 2.145], [2.229, 2.229, 10.232], [5.908, 1.049, 5.727], [5.877, 2.553, 3.928], [4.413, 0.008, 3.689], [6.556, 10.44, 0.025], [11.275, 5.559, 12.267], [6.969, 3.445, 9.183], [8.469, 0.67, 6.804], [6.523, 9.506, 7.577], [6.458, 12.291, 4.294], [6.097, 1.705, 7.721], [9.306, 6.936, 8.933], [7.362, 0.615, 9.333], [5.845, 11.265, 10.367], [9.43, 1.9, 8.557], [11.974, 2.049, 8.214], [8.128, 10.488, 8.578], [8.063, 1.274, 4.413], [5.141, 3.978, 7.816], [3.032, 2.108, 12.156], [7.697, 8.846, 9.945], [9.231, 4.242, 8.837], [4.456, 9.991, 11.349]], "Si": [[2.225, 2.891, 0.794], [3.264, 5.745, 10.797], [11.865, 3.936, 2.402], [11.898, 1.089, 9.361], [3.591, 0.688, 2.648], [4.485, 3.901, 6.487], [4.146, 12.07, 0.512], [7.015, 4.823, 2.427], [6.056, 0.564, 8.654], [3.281, 2.947, 2.865], [3.481, 9.788, 8.07], [5.994, 8.538, 1.601], [2.082, 9.766, 9.948], [1.602, 12.299, 5.766], [2.319, 11.607, 11.398], [8.602, 5.312, 0.785], [10.062, 12.106, 2.576], [5.421, 5.409, 11.65], [2.7, 0.952, 7.572], [2.45, 3.224, 7.319], [2.064, 4.565, 9.184], [5.51, 9.232, 3.757], [1.579, 5.996, 4.138], [5.511, 10.838, 7.634], [9.142, 4.908, 5.007], [8.525, 8.097, 10.932], [0.002, 2.366, 0.772], [9.13, 1.971, 7.102], [6.97, 7.916, 7.204], [0.481, 3.475, 6.14], [5.94, 2.484, 5.404], [2.475, 8.186, 0.975], [10.878, 8.581, 10.439], [4.818, 4.681, 3.081], [3.263, 9.225, 4.262], [8.536, 0.008, 11.44], [11.005, 2.06, 5.72], [11.412, 9.68, 0.1], [5.429, 6.31, 1.443], [12.113, 4.508, 9.765], [3.389, 7.487, 7.609], [9.218, 7.24, 1.928], [2.998, 6.253, 2.145], [11.307, 2.624, 11.015], [1.247, 6.698, 8.258], [9.48, 10.865, 0.713], [1.717, 9.69, 2.545], [8.717, 1.601, 3.122], [7.745, 3.651, 6.327], [12.139, 7.366, 5.042], [10.426, 6.354, 6.233], [11.133, 11.532, 8.158], [11.996, 9.043, 3.514], [12.185, 0.455, 1.998], [8.838, 10.26, 5.561], [9.325, 10.085, 7.804], [10.189, 3.23, 3.824], [6.506, 7.518, 5.016], [4.45, 8.878, 12.317], [11.963, 5.167, 7.469], [9.049, 2.303, 11.327], [6.258, 11.751, 11.718], [7.678, 5.863, 11.055], [0.004, 6.771, 10.275], [5.423, 6.886, 8.557], [5.445, 3.097, 11.854], [1.843, 0.86, 9.76], [1.496, 0.916, 3.626], [8.048, 6.427, 3.732], [11.673, 12.178, 5.98], [3.185, 7.101, 5.323], [8.196, 3.933, 9.855], [6.608, 11.203, 3.335], [12.278, 9.674, 8.848], [2.068, 5.127, 0.377], [8.138, 8.923, 0.794], [1.289, 3.622, 3.947], [2.264, 10.122, 6.136], [4.988, 5.734, 5.119], [12.233, 5.818, 1.065], [1.981, 7.687, 11.076], [9.226, 7.738, 7.679], [10.713, 10.812, 4.368], [11.377, 7.915, 1.634], [0.85, 11.07, 0.81], [0.617, 8.584, 6.858]]}}, "structure_relaxed_by_dft": {"cubic_cell_side_angstrom": 12.321, "positions_angstrom": {"H": [[4.098, 0.492, 7.165], [7.796, 11.195, 5.408], [8.832, 2.602, 0.442], [8.073, 10.824, 3.122], [6.222, 11.643, 1.974], [8.334, 8.876, 4.881], [6.856, 2.588, 11.716], [4.127, 10.66, 1.296], [4.888, 7.828, 11.362], [9.681, 4.338, 0.764], [4.694, 1.517, 9.314], [6.08, 10.814, 6.753], [5.475, 7.603, 9.79], [5.154, 2.639, 1.008], [5.697, 5.403, 8.865], [7.209, 4.568, 7.334], [4.628, 2.488, 10.954], [8.532, 11.661, 10.084], [7.557, 1.808, 2.189], [2.286, 2.208, 10.179], [5.894, 1.018, 5.605], [5.953, 2.615, 3.857], [4.353, 12.232, 3.806], [6.438, 10.444, 11.892], [11.266, 5.553, 12.208], [6.992, 3.412, 9.217], [8.47, 0.617, 6.809], [6.407, 10.166, 9.178], [6.473, 12.311, 4.251], [6.192, 1.656, 7.508], [9.423, 6.777, 8.892], [7.059, 1.06, 9.553], [5.445, 11.985, 10.475], [9.441, 1.917, 8.534], [12.013, 2.015, 8.146], [8.172, 10.393, 8.571], [8.127, 1.188, 4.456], [5.151, 3.923, 7.793], [3.069, 2.049, 12.152], [7.626, 8.839, 9.91], [9.28, 4.242, 8.867], [4.357, 10.045, 11.339]], "Si": [[2.255, 2.818, 0.799], [3.231, 5.729, 10.807], [11.867, 3.912, 2.366], [11.958, 1.044, 9.29], [3.552, 0.637, 2.775], [4.526, 3.883, 6.445], [4.095, 12.031, 0.668], [6.996, 4.882, 2.382], [5.862, 0.844, 8.7], [3.263, 2.906, 2.901], [3.526, 9.8, 8.095], [5.988, 8.619, 1.588], [2.065, 9.753, 9.936], [1.537, 12.263, 5.722], [2.333, 11.604, 11.4], [8.593, 5.342, 0.75], [10.019, 12.074, 2.512], [5.401, 5.438, 11.664], [2.707, 0.927, 7.486], [2.469, 3.213, 7.249], [2.076, 4.56, 9.135], [5.601, 9.205, 3.802], [1.637, 6.016, 4.149], [5.605, 10.888, 8.163], [9.168, 4.865, 4.97], [8.477, 8.086, 10.87], [0.026, 2.317, 0.74], [9.119, 1.938, 7.08], [6.964, 8.045, 7.242], [0.484, 3.412, 6.075], [5.966, 2.468, 5.332], [2.488, 8.181, 0.961], [10.834, 8.503, 10.37], [4.831, 4.653, 3.058], [3.339, 9.275, 4.231], [8.428, 0.029, 11.403], [10.999, 2.006, 5.692], [11.372, 9.631, 0.022], [5.439, 6.39, 1.444], [12.122, 4.463, 9.715], [3.452, 7.484, 7.592], [9.239, 7.252, 1.915], [3.022, 6.25, 2.142], [11.354, 2.56, 10.957], [1.279, 6.657, 8.182], [9.438, 10.857, 0.626], [1.746, 9.737, 2.52], [8.687, 1.552, 3.125], [7.746, 3.637, 6.313], [12.18, 7.395, 5.003], [10.476, 6.323, 6.164], [11.079, 11.492, 8.145], [12.031, 9.08, 3.481], [12.155, 0.397, 1.963], [8.825, 10.128, 5.527], [9.313, 9.917, 7.764], [10.191, 3.181, 3.774], [6.585, 7.467, 5.084], [4.448, 8.913, 12.286], [12.002, 5.12, 7.406], [9.092, 2.281, 11.338], [6.144, 11.9, 11.793], [7.658, 5.861, 11.022], [0.008, 6.732, 10.205], [5.497, 6.835, 8.518], [5.499, 3.121, 11.966], [1.907, 0.829, 9.708], [1.4, 0.893, 3.617], [8.075, 6.416, 3.726], [11.618, 12.109, 5.959], [3.24, 7.163, 5.28], [8.227, 3.917, 9.87], [6.652, 11.185, 3.334], [12.257, 9.655, 8.832], [2.085, 5.066, 0.405], [8.132, 8.907, 0.752], [1.289, 3.66, 3.922], [2.344, 10.151, 6.139], [5.007, 5.729, 5.097], [12.225, 5.786, 1.013], [1.933, 7.672, 11.086], [9.178, 7.556, 7.64], [10.665, 10.78, 4.307], [11.413, 7.907, 1.617], [0.794, 11.028, 0.739], [0.66, 8.618, 6.822]]}}, "run_times": ["melt and quenches on learned NEPs in LAMMPS, and an anneal on PET-MAD-S 1.6, 6 runs (128 to 132 atoms): 4,046 to 6,480 s each on 4 vCPUs (AMD EPYC).", "r²SCAN+rVV10 relaxation in VASP, 6 runs (128 to 132 atoms): 324 to 1,361 s each on 16 vCPUs (AMD EPYC, Intel Xeon).", "r²SCAN response to a field in VASP, 3 runs (128 atoms): 1,218 to 2,939 s each on 16 vCPUs (AMD EPYC, Intel Xeon).", "r²SCAN+rVV10 force constants in VASP, 3 runs (128 atoms): 452 to 627 s each on 16 vCPUs (AMD EPYC, Intel Xeon).", "r²SCAN+rVV10 elastic constants in VASP, 6 runs (128 to 132 atoms): 582 to 954 s each on 16 vCPUs (AMD EPYC, Intel Xeon).", "HSE06 levels in VASP, 4 runs (128 to 132 atoms): 57 to 86 s each on 16 vCPUs (AMD EPYC, Intel Xeon).", "r²SCAN optical spectrum in VASP, 4 runs (128 to 132 atoms): 308 to 382 s each on 16 vCPUs (AMD EPYC, Intel Xeon).", "r²SCAN response to a field in VASP, with no result: 60 s on 16 vCPUs (Intel Xeon)."]}